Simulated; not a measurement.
{"what": "the F 1s, O 1s and Al 2p XPS lines at a defect", "defect": "a vacancy of O", "passivant": "H and F", "place": "0.4 Å into the amorphous Al₂O₃ from interface 1, amorphous In₃GaZn₂O₈ under amorphous Al₂O₃", "stack": "amorphous Al₂O₃ on amorphous In₃GaZn₂O₈", "model": "The clean cell has 270 atoms and is 11.0 × 11.0 Å in the plane. It repeats 15 Å of amorphous In₃GaZn₂O₈ and 12 Å of amorphous Al₂O₃, with no vacuum. The periodic stack has 15 Å of amorphous In₃GaZn₂O₈ and 12 Å of amorphous Al₂O₃, with two abrupt interfaces and no hydrogen. Both glasses were melted and quenched together, with walls to keep their cations from mixing, on the learned potential NEP89, and then annealed on the learned potential PET-MAD, while a restraint kept the layers from polarising along the normal. This one was chosen from 8 that r²SCAN relaxed, by their energies, gaps, built-in fields and odd coordinations. It was quenched as InGaZnO₄, and In then replaced half of the Ga, evenly in depth and on the sites with more neighbours. r²SCAN aged it by keeping whichever of 882 local disturbances lowered it, and relaxed its atoms and its period at a fixed area. The glass rearranged on that replacement, with atoms moving by up to 2.1 Å, so a site may have other neighbours than in the InGaZnO₄ stack. It is one model of many possible local structures.", "method": "XPS binding energies by ΔSCF in VASP 6.6.1, with plane waves to 420 eV and PAW potentials, in the screened hybrid HSE06, the meta-GGA r²SCAN and the GGA PBEsol, each self-consistent. A binding energy is the total energy with one core electron taken from one atom, less the ground state's, with the atoms held. The valence electrons relax about the hole. The hole is spherical and has no spin, and the other core electrons are frozen, so there are no multiplets, spin–orbit splittings, satellites or widths. The structures were relaxed beforehand in our DFT code's HSE06. The runs have the one k-point (¼, ¼, ¼). The electron leaves the cell, and the hole's periodic images are removed by this study's own solution of Komsa and Pasquarello's model, with the layers' calculated optical permittivities. That leaves a lone hole at its nearest interface, with the thick layer on each side going on for ever, and with any layer of under 8.5 Å between them as it is. No layer has free carriers. The defect has the lowest form that a search found near its site, from starts that were built by rule or proposed by learned potentials. It's named as it was built, and its bonds show what it became. Only a few of the added and near atoms have a hole. Most near ones were picked for a bond to an added atom or for the largest change of their potential in our DFT code, so they aren't typical. Each charge has the spin that a search for lower electronic states found in our DFT code, and keeps it with the hole. Of the charges that stayed at the defect, those given are up to three that HSE06 has lowest as the Fermi level crosses the upper half of the gap of amorphous In₃GaZn₂O₈, with the one at its top, and the neutral one of a bare O vacancy. None under −4 was tried, and those over +4 only for some impurities and added protons. The defect's own images are removed by that model too, with static permittivities, and its cell is lined up with the clean stack at the far atoms. The PAW files are Al_GW, F, Ga_d, H, In_d, O and Zn. VASP's warning from BRMIX comes once, as a charged cell's run starts from neutral atoms' densities, and is harmless there. Where mixing didn't settle, a run went on by direct minimisation, and any error from FEXCP is that first try's.", "known_errors": "Against measurements, this study's HSE06 values (r²SCAN's at metals) were off on average by 0.32 eV (28.4%) in 55 shifts of atoms at interfaces or defects (with the right sign in 50 of the 51 of 0.3 eV or more), 0.33 eV (12.1%) in 16 shifts between layers (with the right sign in 16 of the 16 of 0.3 eV or more) and 0.42 eV (42% of a typical shift of 1 eV) in 38 lines counted from another element's or from a metal's Fermi level. Our marks are 25% with nine right signs in ten for each of the first two groups, and 0.5 eV for the third. By those, the first misses. Without GeO₂'s values, whose miss led us to change Ge's PAW file, the first group was 0.29 eV (26.6%) off, and the first misses. 49 more measured values have no calculated one. A measured peak's assignment to a bonding is itself often inferred, and some were measured on another shell, as Ga's and Ge's 3d. Of the shifts in the first two groups, O's 12 were 0.50 eV (32.1%) off. As a test of the frozen core, HSE06's shifts between gas molecules were set against all-electron ΔSCF in PySCF: F 1s was, on average over 9 shifts, 0.05 eV (3%) off, mostly too large; O 1s was, on average over 15 shifts, 0.02 eV (1%) off; Al 2p was, on average over 2 shifts, 0.15 eV (12%) off. In r²SCAN, a cell of twice the area moved six shifts in three clean stacks by up to 0.04 eV (4% of a shift of 1 eV), and a 4 × 4 mesh of k-points by up to 0.01. A shift between two layers includes this model's interface dipole. Its error can only be judged from the band offsets, which have the functional's own error too. Over this study's defects the size checks average 0.02, 0.03 and 0.07 eV at charges 0, ±1 and ±2 (about 9, 3 and 6% of the initial-state changes), though far-reaching forms have none. At ±3 and ±4, where few have one, the correction for the defect's images averages 0.4 eV (25%). No higher charge has one, so those are the least sure. ", "notes": ["With the defect in charge +2, 4 bonds beyond the defect's own atoms have formed or broken, so the changes include a rearrangement of the stack."], "conventions": "A shift is positive where the binding energy is higher, and counts from a layer's mean line in the clean stack: O 1s from that of the amorphous In₃GaZn₂O₈ and O 1s and Al 2p from that of the amorphous Al₂O₃. A mean line is that of the layer's regular inner atoms, with their mean initial state and the mean screening of up to three of them. A shift's initial-state part is that of the core's Kohn–Sham level in the ground state, and its final-state part is the rest, which comes from how the hole is screened. Where both layers have an element, each atom's shift counts from the layer in which it lies. No shift between the two layers is given, since this model's interface dipole is probably far from a real stack's. Each binding energy is calculated as a difference from the same line in a gas, and put on an absolute scale by the measured F 1s at 694.23 eV in HF (as given in Huang, J. Chem. Theory Comput., 20, 7990, 2024), O 1s at 539.9 eV in H₂O (as given in Huang, J. Chem. Theory Comput., 20, 7990, 2024) and Al 2p at 79.33 eV in Al(C₅H₇O₂)₃ (as given in Schaaf, Lawrence Berkeley Laboratory preprint LBL-4176, 1975, on an old scale that is probably about 0.2 eV low). A shift uses no measured value. The valence edge of amorphous In₃GaZn₂O₈ is its bulk's, at the layer's middle in the clean stack, in each functional's own bands, and a crystal's includes spin–orbit coupling. Its distance from this cell's last filled level is our DFT code's, with r²SCAN's for PBEsol. A measurement from the Fermi level is higher by that level's height over the edge. An IAO charge is an atom's charge in our DFT code's intrinsic atomic orbitals, in HSE06, without the hole. Atoms keep their numbers in the clean stack. A depth counts from the plane that divides two layers, which an interface's own atoms can lie on either side of. Interface 1 is amorphous In₃GaZn₂O₈ under amorphous Al₂O₃. Interface 2 is amorphous In₃GaZn₂O₈ over amorphous Al₂O₃. Added atoms follow the last. A change is an atom's binding energy with the defect, less its own in the clean stack. Places in Å count from the defect's centre, with z across the layers.", "mean_lines_of_the_clean_stack": [{"line": "O 1s", "layer": "amorphous In₃GaZn₂O₈", "inner_atoms": 47, "of_which_a_hole_counts_in_the_mean": 3, "shift_eV": "the zero", "O 1s binding energy from the valence edge of amorphous In₃GaZn₂O₈, eV": {"HSE06": 527.79, "r²SCAN": 528.61, "PBEsol": 528.94}, "standard_deviation_of_their_initial_state_shifts_in_PBEsol_eV": 0.36, "slope_of_the_layer's_initial_state_shifts_along_z_in_PBEsol_eV_per_nm": 0.07, "part of the line that is screening by the other layers, in the continuum model, eV": 0.03}, {"line": "Al 2p", "layer": "amorphous Al₂O₃", "inner_atoms": 25, "of_which_a_hole_counts_in_the_mean": 3, "shift_eV": "the zero", "Al 2p binding energy on a scale that puts the mean O 1s line of the amorphous Al₂O₃ at 531 eV, eV": {"HSE06": 74.49, "r²SCAN": 74.42, "PBEsol": 74.34}, "standard_deviation_of_their_initial_state_shifts_in_PBEsol_eV": 0.36, "slope_of_the_layer's_initial_state_shifts_along_z_in_PBEsol_eV_per_nm": 0.36, "part of the line that is screening by the other layers, in the continuum model, eV": -0.06}, {"line": "O 1s", "layer": "amorphous Al₂O₃", "inner_atoms": 37, "of_which_a_hole_counts_in_the_mean": 3, "shift_eV": "the zero", "standard_deviation_of_their_initial_state_shifts_in_PBEsol_eV": 0.4, "slope_of_the_layer's_initial_state_shifts_along_z_in_PBEsol_eV_per_nm": 0.36, "part of the line that is screening by the other layers, in the continuum model, eV": -0.06}], "the_same_atoms_in_the_clean_stack": [{"atom": "O239", "place": "4.8 Å into the amorphous Al₂O₃ from interface 1", "bonds_angstrom": {"Al176": 1.787, "Al189": 1.788, "Al156": 1.827}, "bond_angles_degrees": [96, 106, 156], "iao_charge": -0.93, "O 1s shift, eV": {"HSE06": -1.04, "r²SCAN": -1.02, "PBEsol": -0.98}, "parts_of_PBEsol's_shift_eV": {"initial_state": -1.05, "final_state": 0.07}}, {"atom": "Al182", "place": "1.3 Å into the amorphous Al₂O₃ from interface 1", "bonds_angstrom": {"O210": 1.773, "O113": 1.785, "O134": 1.8, "O62": 1.812}, "iao_charge": 1.36, "Al 2p shift, eV": {"HSE06": 0.5, "r²SCAN": 0.48, "PBEsol": 0.43}, "parts_of_PBEsol's_shift_eV": {"initial_state": 0.44, "final_state": -0.01}}], "with_the_defect": [{"charge": "+2", "net_spin_moment_mu_B": 0, "Fermi levels at which our DFT code's HSE06 has it lowest of the charges that stayed at the defect, in eV over the valence edge of amorphous In₃GaZn₂O₈ where that layer comes nearest, in a gap of 2.26 eV": [0.0, 2.26], "place": "1.5 Å into the amorphous Al₂O₃ from interface 1", "new_bonds_angstrom": {"Zn47–O268": 2.18, "O105–Al153": 1.94, "Al149–O246": 1.8, "Al182–F272": 1.73, "O239–H271": 0.97}, "broken_bonds_angstrom": {"In40–O105": 3.57, "Zn47–O240": 3.0}, "atoms_with_a_hole": [{"atom": "F272", "which": "added", "place": "0.3 Å into the amorphous Al₂O₃ from interface 1", "bonds_angstrom": {"Al182": 1.73}, "iao_charge": -0.54, "F 1s binding energy on a scale that puts the mean O 1s line of the amorphous Al₂O₃ at 531 eV, eV": {"HSE06": 685.54, "r²SCAN": 685.59, "PBEsol": 685.36}}, {"atom": "O239", "which": "bonded to the added H", "place": "4.6 Å into the amorphous Al₂O₃ from interface 1", "bonds_angstrom": {"H271": 0.971, "Al189": 1.907, "Al176": 1.943, "Al156": 1.986}, "iao_charge": -0.73, "O 1s shift, eV": {"HSE06": 2.43, "r²SCAN": 2.42, "PBEsol": 2.25}, "parts_of_PBEsol's_shift_eV": {"initial_state": 1.84, "final_state": 0.41}, "change_eV": {"HSE06": 3.47, "r²SCAN": 3.44, "PBEsol": 3.23}, "parts_of_PBEsol's_change_eV": {"initial_state": 2.89, "final_state": 0.34}}, {"atom": "Al182", "which": "bonded to the added F", "place": "1.3 Å into the amorphous Al₂O₃ from interface 1", "bonds_angstrom": {"F272": 1.73, "O210": 1.774, "O113": 1.783, "O62": 1.802}, "iao_charge": 1.39, "Al 2p shift, eV": {"HSE06": 1.29, "r²SCAN": 1.22, "PBEsol": 1.1}, "parts_of_PBEsol's_shift_eV": {"initial_state": 1.02, "final_state": 0.08}, "change_eV": {"HSE06": 0.78, "r²SCAN": 0.75, "PBEsol": 0.67}, "parts_of_PBEsol's_change_eV": {"initial_state": 0.58, "final_state": 0.09}}], "near_atoms_angstrom": {"F272": [-0.37, -0.32, -1.15], "Al182": [-1.01, 0.96, -0.18], "O210": [-1.03, 0.07, 1.36], "Al171": [-0.13, -1.51, 1.38], "O82": [1.63, -0.8, 1.09], "O113": [0.28, 2.2, -0.13], "H271": [0.82, 0.84, 2.2], "O62": [-2.67, 0.61, -0.76], "Al149": [2.2, -0.95, -2.28], "Al179": [-2.63, -0.74, -1.97], "O239": [1.04, 0.75, 3.14], "O228": [0.28, -1.54, 3.18], "O106": [-2.35, -2.47, -1.6], "Al176": [2.25, -0.76, 2.95], "O130": [1.1, -0.64, -3.59], "Al156": [-0.59, -0.05, 3.93], "O112": [-1.91, -0.41, -3.52], "O202": [3.57, 0.28, 2.31], "O196": [-1.0, 1.75, 3.93], "Al189": [0.69, 2.48, 3.87], "O66": [2.36, 2.94, 3.09]}, "PBEsol's initial-state changes of the near atoms' lines, with no hole, eV": {"Al182 2p": 0.58, "O210 1s": 0.57, "Al171 2p": 0.13, "O82 1s": 0.12, "O113 1s": 0.54, "O62 1s": 0.5, "Al149 2p": 0.4, "Al179 2p": 0.3, "O239 1s": 2.89, "O228 1s": 0.58, "O106 1s": 0.41, "Al176 2p": 0.68, "O130 1s": 1.02, "Al156 2p": 0.93, "O112 1s": 0.53, "O202 1s": 0.14, "O196 1s": 0.77, "Al189 2p": 0.88, "O66 1s": 0.4}}], "agreement_of_the_functionals_on_the_changes": {"margin": 0.1, "all methods": {"on_each_atom's_sign": {"agree": 2, "disagree": 0}, "on_each_pair's_order": {"agree": 1, "disagree": 0}}, "r²SCAN against HSE06": {"on_each_atom's_sign": {"agree": 2, "disagree": 0}, "on_each_pair's_order": {"agree": 1, "disagree": 0}, "mean_difference": -0.03, "mean_absolute_difference_as_percent_of_the_mean_size": 1.4, "mean_absolute_difference_in_changes_between_atoms_as_percent_of_their_mean_size": 0.0}, "PBEsol against HSE06": {"on_each_atom's_sign": {"agree": 2, "disagree": 0}, "on_each_pair's_order": {"agree": 1, "disagree": 0}, "mean_difference": -0.175, "mean_absolute_difference_as_percent_of_the_mean_size": 8.2, "mean_absolute_difference_in_changes_between_atoms_as_percent_of_their_mean_size": 4.8}}, "median minutes for one hole on 32 CPUs, with each functional starting from the last one's orbitals": {"PBEsol": 5.3, "r²SCAN": 5.3, "HSE06": 57.0}, "run_times": ["single points of the ground state in VASP, in PBEsol, then r²SCAN, then HSE06, 2 runs (270 to 271 atoms): 5,388 to 5,677 s each on 32 vCPUs (AMD EPYC, Intel Xeon).", "single points with a core hole in VASP, in PBEsol, then r²SCAN, then HSE06, 14 runs (270 to 271 atoms): 2,311 to 5,982 s each on 32 vCPUs (AMD EPYC, Intel Xeon)."]}